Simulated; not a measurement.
{"formula": "BaSnTe2F", "space_group": "P4/nmm", "property": "Bader charges", "method": {"name": "r²SCAN+rVV10, with Bader's analysis of the density", "program": "our DFT code", "known_error": "In our tests on over 100 crystals, our DFT code's and VASP's mean charges of an element differed by 0.01 e in the median, and by about 0.3 e at most, in perchlorates, where our DFT code's match a calculation with all the electrons."}, "notes": ["Sites are numbered by element in the order of the structure's list, and are given only where an element's atoms differ by 0.05 e or more.", "A Bader charge is not an oxidation state: in a salt it's usually smaller, and in an alloy it also counts how the atoms share the space.", "Our own script averages the atoms' charges, and gives any maximum of the density on a bond between two like atoms of a non-metal or metalloid to those atoms.", "Electrons between the atoms, as in an electride, count as an atom's unless the density has a maximum there.", "The values leave out spin–orbit coupling."], "structure": {"origin_choice": 2, "cell": {"a": 4.456, "c": 14.656}, "sites": [["Ba", "2c", 0.25, 0.25, 0.0993], ["Sn", "2c", 0.25, 0.25, 0.6012], ["Te", "2c", 0.25, 0.25, 0.3884], ["Te", "2c", 0.25, 0.25, 0.7926], ["F", "2a", 0.75, 0.25, 0]], "relaxed_in": "r²SCAN+rVV10", "starting_structure": "a calculated one from the Alexandria database"}, "values": {"mean_charges_e": {"Ba": 1.55, "Sn": 0.76, "Te": -0.73, "F": -0.86}, "charges_of_unlike_sites_e": {"Te1": -0.56, "Te2": -0.89}, "mean_basin_volumes_Å3": {"Ba": 25.1, "Sn": 24.1, "Te": 40.7, "F": 14.9}}, "ground_state": {"method": "r²SCAN+rVV10", "program": "our DFT code", "energy_above_hull_meV_per_atom": 55, "magnetic_order": "none"}, "run_times": {"this_property": ["Our DFT code, r²SCAN+rVV10 single point with Bader charges (10 atoms, 324 k-points): 45 s on 4 vCPUs (Intel Xeon)."]}}